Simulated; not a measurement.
{"formula": "Hf3Co2", "space_group": "Immm", "property": "Bader charges", "method": {"name": "r²SCAN, with Bader's analysis of the density", "program": "our DFT code", "known_error": "In our tests on over 100 crystals, our DFT code's and VASP's mean charges of an element differed by 0.01 e in the median, and by about 0.3 e at most, in perchlorates, where our DFT code's match a calculation with all the electrons."}, "notes": ["Sites are numbered by element in the order of the structure's list, and are given only where an element's atoms differ by 0.05 e or more.", "A Bader charge is not an oxidation state: in a salt it's usually smaller, and in an alloy it also counts how the atoms share the space.", "Our own script averages the atoms' charges, and gives any maximum of the density on a bond between two like atoms of a non-metal or metalloid to those atoms.", "Electrons between the atoms, as in an electride, count as an atom's unless the density has a maximum there.", "The values leave out spin–orbit coupling.", "The remaining notes are on the crystal's structure and ground state.", "r²SCAN puts the magnetic metals Cr, Fe and Co too low in energy beside many of their compounds, so one that has been made can seem unstable, most of all where that element is among its competing phases."], "structure": {"cell": {"a": 4.01, "b": 5.384, "c": 7.865}, "sites": [["Hf", "2a", 0, 0, 0], ["Hf", "4j", 0.5, 0, 0.2986], ["Co", "4h", 0, 0.2216, 0.5]], "relaxed_in": "r²SCAN", "starting_structure": "a calculated one from the Alexandria database"}, "values": {"mean_charges_e": {"Hf": 1.13, "Co": -1.69}, "charges_of_unlike_sites_e": {"Hf1": 0.8, "Hf2": 1.29}, "mean_basin_volumes_Å3": {"Hf": 15.9, "Co": 18.7}}, "ground_state": {"method": "r²SCAN", "program": "our DFT code", "energy_above_hull_meV_per_atom": 171, "magnetic_order": "none"}, "run_times": {"this_property": ["Our DFT code, r²SCAN single point with Bader charges (5 atoms, 1,152 k-points): 52 s on 4 vCPUs (Intel Xeon)."]}}